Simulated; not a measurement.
{"formula": "Pd4PtAg", "space_group": "Fddd", "property": "orbital make-up of the electronic states", "method": {"name": "r²SCAN, with Löwdin's projections of the states", "program": "our DFT code", "known_error": "In our tests on 61 crystals, our DFT code and VASP agreed within 0.05 eV on a centre and 1 point on a share nine times in ten, but another choice of orbitals often changes a share by 10 to 60% of itself, and typically moves a centre by 0.1 eV, or by 0.3 for an early metal's d and 0.7 for a metal's p."}, "notes": ["Our DFT code projects the states on free atoms' orbitals, made orthogonal by Löwdin's method, and our own script averages over energy, so counts and shares are approximate.", "A shell's centre is the mean energy of the middle 80% of its filled states, over all its element's atoms, and its marks are the means around their 10% and 90% points. Its count includes its share of the bonds, so a formally empty shell has one too.", "Energies are from the Fermi level, and states are counted down to −12 eV. A shell may have gaps between its marks, so its centre is a mean and needn't be a level. Weight in a distant band can pull a mark far out, and the centre too.", "Densities of states are of both spins, and are converged to about 5%, except beside narrow peaks and in dips. Those at the Fermi level are averaged over about 0.1 eV, so beside a steep edge they take in its tail.", "The rest of the states lies in shells that aren't named, such as most elements' outer s, or in no orbital, as between the atoms. Most metals' empty p shells aren't projected on, so their neighbours' counts and shares take in part of that weight.", "These states are calculated without spin–orbit coupling, which would split Pt 5d.", "The remaining notes are on the crystal's structure and ground state.", "The magnetic orders were compared without spin–orbit coupling, which is strong on Pt, and can change which is lowest."], "caution": "The crystal's structure or ground state is in some doubt; see the notes after the results.", "values": {"filled_shells": {"Pd 4d": {"electrons_per_atom": 9.3, "centre_eV": -2.44, "lower_mark_eV": -4.8, "upper_mark_eV": -0.5}, "Pt 5d": {"electrons_per_atom": 9.0, "centre_eV": -2.86, "lower_mark_eV": -5.1, "upper_mark_eV": -0.5}, "Ag 4d": {"electrons_per_atom": 9.8, "centre_eV": -4.2, "lower_mark_eV": -5.4, "upper_mark_eV": -1.8}}, "states_at_the_fermi_level_per_eV_per_atom": 0.98, "mean_states_per_eV_per_atom_in_ranges_from_the_fermi_level": {"−1.5 to 0 eV": 1.69, "−0.3 to 0 eV": 1.4, "0 to 0.3 eV": 0.91, "0 to 1.5 eV": 0.41}, "shares_at_the_fermi_level_percent": {"Pd 4d": 69, "Pt 5d": 21, "Ag 4d": 2, "the rest": 8}, "states_at_the_fermi_level_per_eV_per_atom_of_its_element": {"Pd 4d": 1.02, "Pt 5d": 1.23, "Ag 4d": 0.15}}, "structure": {"origin_choice": 2, "cell": {"a": 5.61, "b": 7.85, "c": 16.711}, "sites": [["Pd", "16g", 0.125, 0.125, 0.2892], ["Pd", "16g", 0.125, 0.125, 0.4559], ["Pt", "8a", 0.125, 0.125, 0.125], ["Ag", "8b", 0.125, 0.125, 0.625]], "relaxed_in": "r²SCAN", "starting_structure": "a calculated one from the Alexandria database"}, "ground_state": {"method": "r²SCAN", "program": "our DFT code", "energy_above_hull_meV_per_atom": 20, "magnetic_order": "ferromagnetic"}, "notes_on_the_results": {"notes": ["Within 1.5 eV of the Fermi level the density of states, per eV and atom and averaged over about 0.1 eV, is highest (1.86) at −0.70 eV. Within 1.5 eV of the Fermi level it is lowest (0.24) at the upper end of that range.", "The remaining notes are on the crystal's structure and ground state.", "DFT often gives a metal weak moments that the real one lacks, so this one's may not be real.", "Spin–orbit coupling takes the ground state's density of states at the Fermi level from 0.98 to 1.21 per eV per atom. So large a change may come from a sharp peak, and is then unreliable.", "Spin–orbit coupling takes the ground state's largest spin moment from 0.43 to 0.30 μB."]}, "run_times": {"this_property": ["Our DFT code, r²SCAN single point with density of states (12 atoms, 8×8×8 k-mesh, 15×15×15 k-mesh for the density of states, spin-polarised): 81 s on 16 vCPUs (AMD EPYC)."]}}